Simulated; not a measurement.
{"title": "SiH₃CH₃(g) → SiH₃* + CH₃*, at the two atoms of one dimer (bare Si and bare Si) on otherwise H-covered Si(001)-2×1", "sort": "dissociative adsorption", "process": "epitaxy on Si from the vapour, or its doping, pretreatment or contamination", "equation": "SiH₃CH₃(g) → SiH₃* + CH₃*", "surface": "H-covered Si(001)-2×1: rows of dimers, eight to a cell. Each dangling bond bears H, except at the reacting site. The site is the two atoms of one dimer (Si and Si), which are bare. What it costs to uncover a site isn't counted. In the equation, * marks a group on the surface.", "molecules": ["methylsilane"], "series": [{"series": "dissociative adsorption, as the reaction changes (crystal: Si; face: (001)-2×1; cover of the other sites: H; at the two atoms of one dimer (bare Si and bare Si))", "what_changes": "the reaction", "here": "SiH₃CH₃(g) → SiH₃* + CH₃*"}, {"series": "dissociative adsorption, as the crystal changes (reaction: SiH₃CH₃(g) → SiH₃* + CH₃*; face: (001)-2×1; cover of the other sites: H; site: the two atoms of one dimer)", "what_changes": "the crystal", "here": "Si, at the two atoms of one dimer (bare Si and bare Si)"}, {"series": "dissociative adsorption, as the face changes (reaction: SiH₃CH₃(g) → SiH₃* + CH₃*; crystal: Si; cover of the other sites: H)", "what_changes": "the face", "here": "(001)-2×1, at the two atoms of one dimer (bare Si and bare Si)"}, {"series": "dissociative adsorption, as the cover of the other sites changes (reaction: SiH₃CH₃(g) → SiH₃* + CH₃*; crystal: Si; face: (001)-2×1; at the two atoms of one dimer (bare Si and bare Si))", "what_changes": "the cover of the other sites", "here": "H"}, {"series": "dissociative adsorption, as the site changes (reaction: SiH₃CH₃(g) → SiH₃* + CH₃*; crystal: Si; face: (001)-2×1; cover of the other sites: H)", "what_changes": "the site", "here": "at the two atoms of one dimer (bare Si and bare Si)"}, {"series": "dissociative adsorption, as the site's atoms change (reaction: SiH₃CH₃(g) → SiH₃* + CH₃*; crystal: Si; face: (001)-2×1; cover of the other sites: H; site: the two atoms of one dimer)", "what_changes": "the site's atoms", "here": "at the two atoms of one dimer (bare Si and bare Si)"}], "method": {"slab": "The slab has 7 atomic layers, and was built at the bulk's r²SCAN+rVV10 lattice constants. Its lowest two layers are held, as is the underside's ending of H. The top's reconstruction and cover were chosen, and weren't tested against others. For this record DFT relaxed all but the 64 held atoms of the slab's 158 (Si₁₁₂H₄₆), in a periodic cell of 15.37 by 15.37 Å at 90° (2.36 nm²) that is 27.5 Å high.", "dft": "Plane-wave PAW DFT in our DFT code, with a cutoff of 510 eV (around which the plane waves fade out), the single k-point (0.25, 0.25), Gaussian smearing of 0.02 eV and a dipole correction. Each gas is one molecule in a box, at the same cutoff. Structures were converged on r²SCAN+rVV10's own forces, to 0.03 eV/Å unless a doubt says otherwise, by our optimiser, in which a learned potential only chooses the next point. Each energy is then a single point with a search for lower electronic states, magnetic ones included. The values in HSE06-D3(BJ), rev-vdW-DF2 and RPBE are such single points on r²SCAN+rVV10's structures, and not those methods' own minima or saddles. RPBE has no dispersion term, so can put a state that dispersion binds, as it does a large adsorbed molecule, far too high.", "search": "Paths were searched with the potential PET-MAD (PET-MAD-S 1.6, learned from r²SCAN without spin), with D3(BJ) added. From 2 choices of reacting atoms it relaxed 132 poses with the bonds half made, tried to climb from 15 of them to saddles, and drove the bonds from 10 other starts, and found 8 paths, repeats included. 5 of the lowest paths were then tried in DFT. The record gives one that runs downhill from the gas if there is one, and otherwise the lowest, preferring those without side reactions. Each saddle has a negative curvature in DFT, and was followed down on both sides. A lower path, or another reaction altogether, may exist. Any barrier between the gas and the path's start wasn't searched for in DFT.", "clusters": "A value “on a cluster” is the slab's in HSE06-D3(BJ), plus the named method's less HSE06-D3(BJ)'s on CH18Si10, which is cut from each structure around the reacting atoms, with H on its 12 cut bonds. A gas is its own cluster. Those runs are our DFT code's, all-electron and scalar-relativistic, with the functionals in x2c-TZVPPall with added diffuse functions, and with no counterpoise correction. CCSD(T) is on restricted Hartree–Fock orbitals, with a frozen core and frozen natural orbitals, in x2c-TZVPPall, and MP2 adds the step to x2c-QZVPPall with diffuse functions, without extrapolating. Whatever the cluster leaves out, such as most of a molecule's binding by dispersion, stays the hybrid's. As a test of the cut, the change from r²SCAN+rVV10 to HSE06-D3(BJ) in the barrier differs by 0.06 eV between cluster and slab, or 5% of that value.", "zero_point_terms": "They are harmonic, from the vibrations of 14 atoms at and around the reacting bonds, with all the others held. Each is for r²SCAN+rVV10's own states, and needn't suit a method whose value is between others.", "warnings": "The optimiser's points go through the program's interface for dynamics, which can warn of a trajectory's energy whenever the search jumps to an unrelated structure. A real change of electronic state at a given structure shows against its single point, and is then listed as a doubt."}, "known_errors": ["This sort of step missed our check against measurements. Against 3 measured activation energies of hydrides' and HCl's sticking on Si(001) and Ge(001), with zero-point terms added and the lowest of our mechanisms for each, r²SCAN+rVV10 was off by 0.33 eV on average (98% of their mean size), and too low in each. On the same structures the error was 0.26 eV (77%) in HSE06-D3(BJ), 0.21 eV (62%) in rev-vdW-DF2, 0.19 eV (57%) in RPBE. An apparent activation energy of sticking is only a rough measure of the saddle's energy from the gas.", "In 94 random steps of this kind, a second search with two to four times the tries found a path more than 0.1 eV lower, or one with no barrier, in 6, where barriers averaged 1.0 eV. Six slower ones hadn't ended, and neither search can find a mechanism that wasn't among its routes.", "On our structures, mostly of non-metals, VASP's single points repeated 133 of r²SCAN+rVV10's barriers to 0.008 eV on average (1% of their mean size), and 159 reaction energies to 0.012 eV (1%). A finer k-mesh moved such values by under 0.01 eV on average (under 1%), and by 0.17 eV at most.", "Energies are electronic ones, extrapolated to no smearing, with no zero-point, thermal or entropy terms and no spin–orbit coupling. They hold for this slab and coverage, and the slab's size wasn't varied for this case."], "reacting_bonds": {"site_and_mechanism": "SiH₃ goes to a surface Si atom and CH₃ to the other", "bonds_to_form": ["Si159–Si12", "C160–Si11"], "bonds_to_break": ["Si159–C160"]}, "outcome": "One saddle was found on the path.", "values": [{"quantity": "barrier", "definition": "The energy of the saddle less that of the adsorbed complex. The path itself starts 0.24 eV above the latter, and no barrier between those two was calculated.", "eV": {"r²SCAN+rVV10": 1.27, "CCSD(T) on a cluster": 1.47, "HSE06-D3(BJ)": 1.32, "rev-vdW-DF2": 1.28, "RPBE": 1.22, "ωB97M-V on a cluster": 1.41}, "agreement": "The slab's 3 methods with dispersion span 0.05 eV, or 4% of r²SCAN+rVV10's value.", "zero_point_term_to_add_eV": {"r²SCAN+rVV10": -0.03}}, {"quantity": "saddle's energy from the gas", "definition": "The energy of the saddle less that of the reactants apart. It's negative where the saddle lies below the gas's level.", "eV": {"r²SCAN+rVV10": 0.79, "CCSD(T) on a cluster": 1.02, "HSE06-D3(BJ)": 0.71, "rev-vdW-DF2": 0.82, "RPBE": 1.41, "ωB97M-V on a cluster": 0.85}, "agreement": "The slab's 3 methods with dispersion agree on the sign, and span 0.11 eV, or 14% of r²SCAN+rVV10's value. RPBE, without dispersion, has the same sign as r²SCAN+rVV10.", "zero_point_term_to_add_eV": {"r²SCAN+rVV10": -0.01}}, {"quantity": "reverse barrier", "definition": "The energy of the saddle less that of the path's end.", "eV": {"r²SCAN+rVV10": 3.16, "CCSD(T) on a cluster": 3.39, "HSE06-D3(BJ)": 3.2, "rev-vdW-DF2": 3.0, "RPBE": 3.1, "ωB97M-V on a cluster": 3.27}, "agreement": "The slab's 3 methods with dispersion span 0.20 eV, or 6% of r²SCAN+rVV10's value.", "zero_point_term_to_add_eV": {"r²SCAN+rVV10": -0.03}}, {"quantity": "largest rise", "definition": "Each method's own largest rise from one state to a later one, between the reactants and the products, among the states that it calculated. In r²SCAN+rVV10 it's from the adsorbed complex to the saddle.", "eV": {"r²SCAN+rVV10": 1.27, "CCSD(T) on a cluster": 1.47, "HSE06-D3(BJ)": 1.32, "rev-vdW-DF2": 1.28, "RPBE": 1.41, "ωB97M-V on a cluster": 1.41}, "agreement": "The slab's 3 methods with dispersion span 0.05 eV, or 4% of r²SCAN+rVV10's value.", "zero_point_term_to_add_eV": {"r²SCAN+rVV10": -0.03}}, {"quantity": "adsorption energy", "definition": "The energy of the adsorbed complex less that of the reactants apart. It's negative where the gas binds, before it reacts. Only places near the reacting sites were searched.", "eV": {"r²SCAN+rVV10": -0.48, "CCSD(T) on a cluster": -0.44, "HSE06-D3(BJ)": -0.61, "rev-vdW-DF2": -0.46, "RPBE": 0.18, "ωB97M-V on a cluster": -0.55}, "agreement": "The slab's 3 methods with dispersion agree on the sign, and span 0.15 eV, or 31% of r²SCAN+rVV10's value. RPBE, without dispersion, has the opposite sign to r²SCAN+rVV10.", "zero_point_term_to_add_eV": {"r²SCAN+rVV10": 0.03}}, {"quantity": "reaction energy", "definition": "The energy of the path's end less that of the reactants apart. It's negative where the step releases energy. The product is the minimum in which this path ends, and may not be the lowest.", "eV": {"r²SCAN+rVV10": -2.37, "CCSD(T) on a cluster": -2.37, "HSE06-D3(BJ)": -2.49, "rev-vdW-DF2": -2.18, "RPBE": -1.69, "ωB97M-V on a cluster": -2.42}, "agreement": "The slab's 3 methods with dispersion agree on the sign, and span 0.31 eV, or 13% of r²SCAN+rVV10's value. RPBE, without dispersion, has the same sign as r²SCAN+rVV10.", "zero_point_term_to_add_eV": {"r²SCAN+rVV10": 0.03}}, {"quantity": "reaction energy to the lowest product found", "definition": "The same equation's energy, to the lowest product of a separate search over sites and conformers, which a learned potential proposed and DFT relaxed. No path to that product was calculated. This case's series take this value. Its route or site, before it relaxed: SiH₃ goes to a surface Si atom and CH₃ to the other. In it Si11 is bonded to Si159, Si23, Si27 and Si12; Si12 is bonded to C160, Si24, Si28 and Si11; Si159 is bonded to H166, H164, H165 and Si11; C160 is bonded to H162, H161, H163 and Si12.", "eV": {"r²SCAN+rVV10": -2.43, "HSE06-D3(BJ)": -2.56, "rev-vdW-DF2": -2.25, "RPBE": -1.75}, "agreement": "The slab's 3 methods with dispersion agree on the sign, and span 0.31 eV, or 13% of r²SCAN+rVV10's value. RPBE, without dispersion, has the same sign as r²SCAN+rVV10."}], "rate_constants": {"about": "log₁₀ of rates in s⁻¹ over one saddle at one site, by harmonic transition-state theory. Each takes its method's energies, and r²SCAN+rVV10's quantum vibrations of the atoms that the zero-point terms cover, with those under 50 cm⁻¹ raised to that. The spread is that of the methods with dispersion. It isn't the whole error, since tunnelling, other paths, anharmonic motion and the other atoms' entropy are left out. None is given where a barrier is too low for the theory, or from a molecule that the method binds by under 3kT. They haven't been checked against measurements, and aren't rates of growth or etching.", "tables": [{"of": "From the gas over the saddle. It's for a free site and an ideal gas at 1 Torr, and holds while adsorbed molecules mostly desorb again. None is given where they would mostly fill the site.", "rates": [{"celsius": 400, "log10_per_second": {"r²SCAN+rVV10": -4.2, "CCSD(T) on a cluster": -6.0, "HSE06-D3(BJ)": -3.6, "rev-vdW-DF2": -4.4, "RPBE": -8.8, "ωB97M-V on a cluster": -4.7}, "spread_in_decades": 2.4}, {"celsius": 600, "log10_per_second": {"r²SCAN+rVV10": -2.7, "CCSD(T) on a cluster": -4.1, "HSE06-D3(BJ)": -2.3, "rev-vdW-DF2": -2.9, "RPBE": -6.3, "ωB97M-V on a cluster": -3.1}, "spread_in_decades": 1.8}, {"celsius": 800, "log10_per_second": {"r²SCAN+rVV10": -1.7, "CCSD(T) on a cluster": -2.8, "HSE06-D3(BJ)": -1.3, "rev-vdW-DF2": -1.8, "RPBE": -4.6, "ωB97M-V on a cluster": -2.0}, "spread_in_decades": 1.5}, {"celsius": 1000, "log10_per_second": {"r²SCAN+rVV10": -1.0, "CCSD(T) on a cluster": -1.9, "HSE06-D3(BJ)": -0.7, "rev-vdW-DF2": -1.1, "RPBE": -3.5, "ωB97M-V on a cluster": -1.2}, "spread_in_decades": 1.2}]}, {"of": "From the adsorbed complex over the saddle. The molecule can desorb instead, so this doesn't rank gases by how readily they react.", "rates": [{"celsius": 400, "log10_per_second": {"r²SCAN+rVV10": 3.3, "CCSD(T) on a cluster": 1.8, "HSE06-D3(BJ)": 2.9, "rev-vdW-DF2": 3.3, "RPBE": null, "ωB97M-V on a cluster": 2.3}, "spread_in_decades": 1.5}, {"celsius": 600, "log10_per_second": {"r²SCAN+rVV10": 5.4, "CCSD(T) on a cluster": 4.3, "HSE06-D3(BJ)": 5.2, "rev-vdW-DF2": 5.4, "RPBE": null, "ωB97M-V on a cluster": 4.7}, "spread_in_decades": 1.1}, {"celsius": 800, "log10_per_second": {"r²SCAN+rVV10": 6.8, "CCSD(T) on a cluster": 5.9, "HSE06-D3(BJ)": 6.6, "rev-vdW-DF2": 6.8, "RPBE": null, "ωB97M-V on a cluster": 6.2}, "spread_in_decades": 0.9}, {"celsius": 1000, "log10_per_second": {"r²SCAN+rVV10": 7.7, "CCSD(T) on a cluster": 6.9, "HSE06-D3(BJ)": 7.5, "rev-vdW-DF2": 7.7, "RPBE": null, "ωB97M-V on a cluster": 7.2}, "spread_in_decades": 0.8}]}, {"of": "Backwards from the path's end over the saddle.", "rates": [{"celsius": 400, "log10_per_second": {"r²SCAN+rVV10": -11.2, "CCSD(T) on a cluster": -12.9, "HSE06-D3(BJ)": -11.5, "rev-vdW-DF2": -10.0, "RPBE": -10.7, "ωB97M-V on a cluster": -12.0}, "spread_in_decades": 2.9}, {"celsius": 600, "log10_per_second": {"r²SCAN+rVV10": -5.8, "CCSD(T) on a cluster": -7.1, "HSE06-D3(BJ)": -6.0, "rev-vdW-DF2": -4.9, "RPBE": -5.4, "ωB97M-V on a cluster": -6.4}, "spread_in_decades": 2.2}, {"celsius": 800, "log10_per_second": {"r²SCAN+rVV10": -2.4, "CCSD(T) on a cluster": -3.5, "HSE06-D3(BJ)": -2.6, "rev-vdW-DF2": -1.7, "RPBE": -2.1, "ωB97M-V on a cluster": -2.9}, "spread_in_decades": 1.8}, {"celsius": 1000, "log10_per_second": {"r²SCAN+rVV10": -0.1, "CCSD(T) on a cluster": -1.0, "HSE06-D3(BJ)": -0.3, "rev-vdW-DF2": 0.5, "RPBE": 0.1, "ωB97M-V on a cluster": -0.5}, "spread_in_decades": 1.5}]}]}, "notes": ["HSE06-D3(BJ)'s values, and those on a cluster that build on them, are less sure, since the program warned of the surface before the step and the saddle (dispersion reference change)."], "states": {"about": "All of these are r²SCAN+rVV10's, unless a key names another method. An atom's number is its place in the cell, and a bonded neighbour is any atom within about 1.3 times the sum of the covalent radii, which at a saddle can be a mere contact. Energies count from the surface before the step, with any arriving gas far away. An imaginary wavenumber is from DFT's curvature along a direction that the optimiser's model gave, so its size is a lower limit. Stiff vibrations are the harmonic ones above 1300 cm⁻¹, of the atoms around the reacting bonds alone. Bader's charges are left out where their basins were doubtful, and on a slab with covalent bonds between like atoms, where their signs can mislead. Löwdin's are on another scale, and are too positive by the electrons that their orbitals miss, as their mean shows. A slab's gap and edges are those of the whole thin slab at its k-points, surface states and underside included, so they aren't the material's own. Those points omit Γ, so they can overstate even the slab's gap, and serve only to compare states. Where a molecule has no bound empty level, its LUMO is a state of its box. The dipole is the whole cell's, and is positive where its positive end is on top.", "in_order": [{"state": "the surface before the step", "is": "a minimum", "bonded_neighbours_Å": {"Si11": "Si12 2.30, Si23 2.38, Si27 2.38", "Si12": "Si11 2.30, Si28 2.33, Si24 2.33"}, "loewdin_charges_e": {"Si11": -0.14, "Si12": 0.22, "mean of all atoms": 0.04}, "gap_eV": {"r²SCAN+rVV10": 1.17, "HSE06-D3(BJ)": 1.56}, "band_edges_from_the_vacuum_eV": {"r²SCAN+rVV10": {"highest_filled": -5.15, "lowest_empty": -3.97}, "HSE06-D3(BJ)": {"highest_filled": -5.33, "lowest_empty": -3.77}}, "dipole_e_Å": 0.14}, {"state": "the arriving gas", "is": "a molecule of SiCH₆", "lengths_Å": {"Si159–C160": 1.87}, "stiff_vibrations_per_cm": [1457, 1458, 2216, 2217, 2221, 3039, 3117, 3118], "bonded_neighbours_Å": {"Si159": "H166 1.48, H165 1.48, H164 1.48, C160 1.87", "C160": "H162 1.09, H163 1.09, H161 1.09, Si159 1.87"}, "loewdin_charges_e": {"Si159": 0.74, "C160": -0.77, "mean of all atoms": 0.04}, "homo_lumo_gap_eV": {"r²SCAN+rVV10": 8.06, "HSE06-D3(BJ)": 8.33}}, {"state": "the adsorbed complex", "is": "a minimum off the path, the lowest that was found with the gas whole, which may lie at another site", "energy_eV": -0.48, "lengths_Å": {"Si159–C160": 1.85, "H166–Si11": 1.8, "Si159–Si11": 3.14}, "stiff_vibrations_per_cm": [1433, 1439, 1871, 2236, 2254, 3029, 3109, 3121], "bonded_neighbours_Å": {"Si11": "H166 1.80, Si27 2.35, Si23 2.35, Si12 2.37", "Si159": "H165 1.48, H164 1.48, H166 1.55, C160 1.85", "C160": "H163 1.09, H161 1.09, H162 1.09, Si159 1.85", "H166": "Si159 1.55, Si11 1.80"}, "loewdin_charges_e": {"Si11": 0.25, "Si159": 0.85, "C160": -0.75, "H166": -0.1, "mean of all atoms": 0.04}, "gap_eV": {"r²SCAN+rVV10": 1.5, "HSE06-D3(BJ)": 1.92}, "dipole_e_Å": 0.51, "other_bonds_since_the_reactants": "Si11–H166 formed"}, {"state": "the path's start", "is": "a minimum", "energy_eV": -0.24, "lengths_Å": {"Si159–Si12": 4.53, "C160–Si11": 3.66, "Si159–C160": 1.87}}, {"state": "the saddle", "is": "a saddle", "energy_eV": 0.79, "lengths_Å": {"Si159–Si12": 2.7, "C160–Si11": 2.42, "Si159–C160": 1.99}, "angles_deg": {"C160–Si159–Si12": 109, "Si159–C160–Si11": 79}, "imaginary_wavenumber_per_cm": 295, "stiff_vibrations_per_cm": [1421, 1430, 1993, 2075, 2100, 2937, 3064, 3139], "bonded_neighbours_Å": {"Si11": "Si23 2.34, Si27 2.34, Si12 2.38, C160 2.42", "Si12": "Si24 2.37, Si28 2.37, Si11 2.38, Si159 2.70", "Si159": "H165 1.50, H164 1.50, H166 1.51, C160 1.99, Si12 2.70", "C160": "H162 1.09, H161 1.09, H163 1.11, Si159 1.99, Si11 2.42"}, "loewdin_charges_e": {"Si11": 0.33, "Si12": -0.12, "Si159": 0.66, "C160": -0.75, "mean of all atoms": 0.04}, "gap_eV": {"r²SCAN+rVV10": 1.39, "HSE06-D3(BJ)": 1.81}, "dipole_e_Å": 0.23}, {"state": "the path's end", "is": "a minimum", "energy_eV": -2.37, "lengths_Å": {"Si159–Si12": 2.34, "C160–Si11": 1.9, "Si159–C160": 3.96}, "stiff_vibrations_per_cm": [1446, 1450, 2196, 2203, 2212, 3028, 3109, 3111], "bonded_neighbours_Å": {"Si11": "C160 1.90, Si23 2.36, Si27 2.36, Si12 2.42", "Si12": "Si159 2.34, Si28 2.36, Si24 2.36, Si11 2.42", "Si159": "H166 1.49, H164 1.49, H165 1.49, Si12 2.34", "C160": "H163 1.09, H162 1.09, H161 1.09, Si11 1.90"}, "loewdin_charges_e": {"Si11": 0.37, "Si12": -0.01, "Si159": 0.39, "C160": -0.72, "mean of all atoms": 0.04}, "gap_eV": {"r²SCAN+rVV10": 1.97, "HSE06-D3(BJ)": 2.43}, "dipole_e_Å": 0.29}]}, "structures": {"about": "Positions in Å of the reacting groups and the atoms that hold them, with the vacuum along +z. The slab is periodic in its plane, so two bonded atoms may be printed a cell apart. The minima and saddles are r²SCAN+rVV10's.", "the path's start": "Si11 8.77 7.69 14.53; Si12 10.97 7.70 15.20; Si23 7.79 5.72 13.76; Si24 11.41 5.81 13.81; Si27 7.79 9.66 13.76; Si28 11.42 9.57 13.80; Si159 8.03 6.29 18.34; C160 6.56 6.86 17.32; H161 6.23 6.08 16.63; H162 6.80 7.76 16.74; H163 5.72 7.11 17.97; H164 9.16 5.89 17.47; H165 8.49 7.38 19.23; H166 7.64 5.12 19.17", "the saddle": "Si11 8.63 7.69 14.72; Si12 10.98 7.69 15.15; Si23 7.81 5.73 13.74; Si24 11.41 5.79 13.80; Si27 7.81 9.65 13.74; Si28 11.41 9.58 13.80; Si159 9.49 7.68 17.40; C160 7.57 7.69 16.89; H161 7.06 6.79 16.54; H162 7.07 8.59 16.55; H163 7.37 7.68 17.98; H164 9.74 6.22 17.15; H165 9.74 9.15 17.17; H166 9.54 7.68 18.90", "the path's end": "Si11 8.38 7.69 15.03; Si12 10.79 7.69 14.99; Si23 7.80 5.78 13.76; Si24 11.42 5.77 13.77; Si27 7.80 9.60 13.76; Si28 11.42 9.61 13.77; Si159 11.59 7.69 17.18; C160 7.65 7.69 16.78; H161 7.03 6.81 16.93; H162 7.04 8.57 16.94; H163 8.44 7.68 17.54; H164 11.11 6.49 17.91; H165 11.09 8.89 17.90; H166 13.08 7.70 17.22"}, "run_times": ["relaxations with the learned potential PET-MAD and D3(BJ) (158 atoms): 36 s on 8 vCPUs (Intel Xeon).", "search for the step's paths with the learned potential PET-MAD and D3(BJ) (166 atoms): 4,372 s on 16 vCPUs (Intel Xeon).", "r²SCAN+rVV10 relaxation in our DFT code, with the learned potential PET-MAD choosing the steps, 7 runs (158 to 166 atoms): 60 to 243 s each on 16 vCPUs (AMD EPYC).", "r²SCAN+rVV10 single point in our DFT code, with a search for lower electronic states, 10 runs (158 to 166 atoms): 151 to 254 s each on 16 vCPUs (AMD EPYC, AMD EPYC 9755, Intel Xeon).", "r²SCAN+rVV10 relaxation of a molecule in our DFT code, with the learned potential PET-MAD choosing the steps (8 atoms): 19 s on 8 vCPUs (AMD EPYC).", "r²SCAN+rVV10 single point of a molecule in our DFT code, with a search for lower electronic states (8 atoms): 18 s on 8 vCPUs (AMD EPYC).", "r²SCAN+rVV10 search for saddles and their ends in our DFT code, with the learned potential PET-MAD choosing the steps (166 atoms): 2,403 s on 16 vCPUs (AMD EPYC).", "search for the lowest product with the learned potential PET-MAD and D3(BJ) (166 atoms): 375 s on 16 vCPUs (Intel Xeon).", "rev-vdW-DF2 single point in our DFT code, with a search for lower electronic states, 2 runs (158 to 166 atoms): 67 to 152 s each on 16 vCPUs (AMD EPYC, AMD EPYC 9755).", "RPBE single point in our DFT code, with a search for lower electronic states, 2 runs (158 to 166 atoms): 57 to 149 s each on 16 vCPUs (AMD EPYC, AMD EPYC 9755).", "HSE06-D3(BJ) single point in our DFT code, with a search for lower electronic states (166 atoms): 24 s on one H100.", "ωB97M-V single point in our DFT code, with a search for lower electronic states (166 atoms): 77 s on one H100.", "rev-vdW-DF2 single point of a molecule in our DFT code, with a search for lower electronic states (8 atoms): 14 s on 8 vCPUs (AMD EPYC).", "RPBE single point of a molecule in our DFT code, with a search for lower electronic states (8 atoms): 9 s on 8 vCPUs (AMD EPYC).", "HSE06-D3(BJ) single point of a molecule in our DFT code, with a search for lower electronic states (8 atoms): 14 s on 8 vCPUs (AMD EPYC).", "HSE06-D3(BJ) single point in our DFT code, with a search for lower electronic states (158 atoms): 22 s on one H200.", "rev-vdW-DF2 single points on 3 structures in our DFT code, with a search for lower electronic states (166 atoms): 384 s on 16 vCPUs (AMD EPYC).", "RPBE single points on 3 structures in our DFT code, with a search for lower electronic states (166 atoms): 264 s on 16 vCPUs (AMD EPYC).", "HSE06-D3(BJ) single points on 3 structures in our DFT code, with a search for lower electronic states (166 atoms): 63 s on one H200.", "r²SCAN+rVV10 force constants by finite differences in our DFT code, 4 runs (158 to 166 atoms): 352 to 1,568 s each on 16 vCPUs (AMD EPYC).", "r²SCAN+rVV10 force constants by finite differences in our DFT code (8 atoms): 98 s on 8 vCPUs (AMD EPYC).", "single points of a molecule or a capped cluster in HSE06-D3(BJ), ωB97M-V, r²SCAN+rVV10, in a triple-zeta basis, in our DFT code, 5 runs (8 to 29 atoms): 5 to 67 s each on 8 vCPUs (AMD EPYC).", "CCSD(T) of a molecule or a capped cluster in a triple-zeta basis, with MP2 in a quadruple-zeta one, in our DFT code, 4 runs (21 to 29 atoms): 60 to 326 s each on 32 vCPUs (AMD EPYC).", "CCSD(T) of a molecule or a capped cluster in a triple-zeta basis, with MP2 in a quadruple-zeta one, in our DFT code (8 atoms): 9 s on 8 vCPUs (AMD EPYC)."]}